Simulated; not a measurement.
{"material": "amorphous SiO₂/largely crystalline HfO₂ with an oxide layer of 50% B and 50% In", "family": "dipole layers between amorphous silica and largely crystalline hafnia", "design": {"dopant": "B", "codopant": "In", "share": 50}, "added_cations_1e14_per_cm2": {"B": 3.63, "In": 3.63}, "method": "Learned potentials made this structure. NEP89 quenched the two films, and PET-MAD relaxed them, and then, with every mass set to 25 u, melted the middle of the stack at 5000 K, held it at 3200 K for 4.5 ps, cooled it to 1400 K in 9 ps and then to 100 K, and relaxed it. r²SCAN at 500 eV (PAW, Γ point, dipole correction) then relaxed it for up to 12 steps, towards 0.12 eV/Å. Atoms tagged 0 stayed where the potentials put them, and those tagged 2 moved as one body. The undoped stacks' and crystalline oxides' values were calculated beforehand in the DFT code, with the same PAW files. A threshold shift is the vacuum step of a blank, which is the same stack with a layer of HfO₂, less this stack's.", "check_against_measurements": "This method missed its check: for six elements, differences between mean shifts were 0.32 V off, where 0.25 was allowed and predicting no change gives 0.44. That supports a large change's direction, and not its size. The other quantities are unchecked. No measured shift was compared for B. No measured shift was compared for In.", "limits": "There is no silicon channel, gate metal or fixed charge, and the layer was put at the interface by hand. The potentials have no explicit long-range electrostatics. PET-MAD's energies favour large dipoles more than r²SCAN's do, so it probably exaggerates differences between layers. The slab's free faces can set its gap. The melt's height is fixed by an assumed volume for each oxide, which the added thickness mostly repeats.", "note": "This is one small glass. Its step scatters from glass to glass by 0.6 to 1.2 V, depending on the layer, so only the mean of many is a prediction. A state's shares are as the DFT code divides it among the atoms, and another division would give other shares.", "zero_of_the_shifts": "The blank only adds HfO₂ to HfO₂, which should shift nothing, yet its vacuum step lies 0.26 ± 0.05 V from that of the stack with no layer, for an unknown cause. So the zero of these shifts is unsure by about that much, and those from the blank were mostly more negative than the measured ones. This layer's mean shift is negative from the blank and positive from the stack with no layer, so the calculation doesn't show which way it moves a threshold.", "threshold_shift_of_all_cells_V": {"mean": -0.071, "standard_error": 0.074, "cells": 126, "mean_from_the_stack_with_no_layer": 0.189}, "r2SCAN": {"vacuum_step_hafnia_less_silica_eV": -2.705, "slab_gap_eV": 1.913, "highest_filled_state_shares": {"Si": 0.04, "O": 0.95, "Hf": 0.0, "B": 0.0, "In": 0.01}, "lowest_empty_state_shares": {"Si": 0.01, "O": 0.49, "Hf": 0.05, "B": 0.02, "In": 0.42}, "threshold_shift_V": 1.1, "largest_force_left_eV_per_angstrom": 0.086, "dopants": {"B": {"effective_coordination_number": 2.94, "oxygen_bond_angstrom": 1.374, "share_of_its_oxygens_on_Si": 0.08, "share_of_its_oxygens_on_Hf": 0.92}, "In": {"effective_coordination_number": 4.44, "oxygen_bond_angstrom": 2.126, "share_of_its_oxygens_on_Si": 0.4, "share_of_its_oxygens_on_Hf": 0.6}}, "Si_O_Si_bridges": 43, "oxygens_on_one_Si": 10, "O_O_bonds": 0}, "structure_from_the_learned_potentials": {"cell_angstrom": [10.5, 10.5, 29.0], "elements": "Si Si O O Si O O Si O Si Si Si O O O O Si Si O O O O Si O O O O O Si O Si O O O O O Si O Si O Si O O O O O O O O O Si O Si Si Si Si O Si O O O O O Si Si O O O O O O Si O Hf O Hf O O O O O O O O O Hf O Hf Hf O O O O O O Hf Hf O Hf Hf O O O O O O Hf Hf O Hf Hf Hf O O Hf O Hf O O Hf O Hf O O Hf Hf O Hf O O O O O O Hf O O O O Hf O Hf O O O O O O O B O In O B O In In O B O B O O In", "tags": "01100001000110100010110101011010010101101011100000010111000111101101010122212111112121121221121211112112222111212221222222221211222111221122111111111111111111111111", "positions_angstrom": [[4.136, 7.156, 6.499], [9.821, 10.264, 13.056], [6.361, 1.286, 12.812], [8.192, 3.64, 8.818], [0.783, 10.255, 6.151], [3.46, 0.611, 9.183], [5.888, 6.121, 8.718], [4.002, 6.489, 11.767], [10.328, 5.417, 8.096], [1.398, 2.364, 6.645], [1.23, 7.497, 6.07], [7.046, 7.968, 14.609], [9.207, 9.645, 11.709], [1.045, 3.868, 6.221], [2.796, 2.718, 10.421], [9.166, 0.664, 9.016], [3.33, 0.616, 7.576], [4.938, 7.411, 9.115], [3.135, 7.264, 12.87], [4.761, 0.127, 7.037], [3.124, 9.948, 14.745], [7.249, 6.453, 14.101], [5.347, 4.935, 7.696], [5.248, 3.178, 11.063], [4.253, 4.158, 8.605], [8.225, 8.31, 15.716], [7.31, 9.97, 7.252], [0.831, 6.085, 10.26], [10.122, 8.412, 11.054], [4.71, 5.647, 6.38], [8.76, 3.562, 10.316], [0.608, 2.029, 8.026], [0.932, 1.259, 5.516], [1.115, 0.695, 10.199], [3.703, 7.352, 8.058], [3.463, 5.154, 10.997], [5.804, 9.42, 7.32], [5.428, 6.025, 12.374], [6.066, 5.367, 13.677], [8.168, 1.87, 6.871], [0.002, 1.504, 9.414], [9.794, 10.191, 6.747], [8.611, 0.304, 14.099], [6.78, 9.124, 13.491], [0.51, 4.991, 12.805], [0.265, 6.257, 5.627], [1.03, 7.616, 7.7], [5.348, 8.243, 6.252], [2.071, 10.156, 7.169], [5.714, 8.797, 8.824], [7.937, 3.423, 7.244], [10.159, 2.778, 10.326], [8.584, 0.428, 7.494], [2.666, 1.083, 10.508], [3.964, 3.814, 10.233], [10.348, 5.756, 11.552], [6.418, 3.913, 7.067], [10.377, 4.962, 6.534], [2.784, 7.264, 5.642], [4.388, 7.547, 10.6], [1.154, 8.78, 11.169], [7.772, 2.693, 11.236], [9.854, 2.638, 14.311], [0.256, 6.779, 8.865], [6.43, 2.777, 12.097], [9.757, 7.177, 12.067], [2.973, 2.084, 6.946], [9.743, 7.917, 9.521], [0.846, 8.879, 5.3], [9.024, 4.991, 10.985], [8.918, 4.305, 6.289], [6.938, 0.227, 13.878], [3.406, 0.358, 23.636], [10.025, 7.355, 22.172], [5.892, 2.106, 21.872], [9.02, 5.717, 19.513], [5.889, 5.605, 21.88], [4.046, 3.77, 17.282], [6.397, 2.211, 18.325], [5.645, 6.181, 17.633], [4.76, 3.847, 20.009], [6.605, 3.883, 13.285], [0.64, 9.104, 21.88], [9.86, 4.3, 16.46], [0.638, 5.606, 21.886], [0.699, 4.373, 14.657], [9.266, 2.152, 17.963], [2.112, 2.106, 23.264], [4.665, 9.846, 16.001], [8.654, 3.854, 23.641], [8.615, 2.111, 21.677], [0.715, 7.729, 17.61], [0.047, 0.423, 20.045], [3.368, 2.113, 21.68], [7.365, 6.903, 19.424], [10.025, 3.856, 22.169], [4.508, 2.355, 18.509], [0.997, 2.445, 16.488], [0.448, 3.423, 18.16], [2.055, 0.978, 20.216], [5.89, 9.105, 21.877], [2.228, 5.158, 15.482], [9.841, 3.742, 19.933], [3.366, 9.104, 21.684], [3.403, 3.855, 23.639], [8.612, 5.605, 21.684], [2.111, 5.604, 23.269], [4.058, 9.037, 19.256], [0.228, 10.264, 16.596], [0.029, 9.11, 19.043], [2.111, 9.104, 23.268], [3.896, 5.49, 16.473], [8.654, 0.358, 23.631], [8.652, 7.356, 23.642], [7.36, 9.104, 23.265], [0.318, 9.274, 13.899], [10.028, 0.356, 22.164], [6.213, 3.854, 23.69], [3.363, 5.605, 21.682], [7.362, 2.106, 23.261], [3.403, 7.355, 23.637], [4.778, 0.356, 22.166], [6.215, 0.358, 23.69], [0.963, 3.854, 23.696], [5.73, 5.575, 19.537], [7.36, 5.604, 23.267], [8.536, 9.201, 18.354], [7.983, 2.347, 19.513], [0.965, 0.357, 23.69], [0.962, 7.358, 23.7], [6.212, 7.356, 23.693], [3.2, 0.404, 11.848], [7.562, 0.382, 19.779], [2.074, 2.442, 18.994], [4.774, 3.855, 22.165], [8.614, 9.102, 21.682], [7.413, 4.364, 19.542], [3.873, 0.922, 17.054], [0.64, 2.107, 21.877], [4.775, 7.353, 22.166], [0.536, 5.478, 18.483], [7.113, 7.626, 17.495], [10.059, 7.448, 20.041], [2.058, 9.641, 19.255], [6.279, 0.413, 15.33], [1.65, 2.587, 13.942], [5.067, 5.286, 14.911], [0.26, 1.043, 12.761], [4.178, 0.532, 19.909], [9.512, 5.624, 16.41], [3.892, 8.686, 17.389], [9.531, 1.452, 16.026], [8.693, 6.177, 17.386], [1.362, 6.515, 17.996], [4.709, 7.32, 20.058], [2.463, 9.193, 12.666], [2.106, 0.888, 15.858], [5.835, 8.084, 15.731], [0.442, 2.083, 13.603], [10.108, 6.28, 15.375], [7.434, 9.865, 18.944], [2.67, 6.346, 17.935], [6.22, 9.316, 18.469], [10.344, 8.347, 15.679]]}, "structure_after_r2SCAN": {"cell_angstrom": [10.5, 10.5, 29.0], "elements": "Si Si O O Si O O Si O Si Si Si O O O O Si Si O O O O Si O O O O O Si O Si O O O O O Si O Si O Si O O O O O O O O O Si O Si Si Si Si O Si O O O O O Si Si O O O O O O Si O Hf O Hf O O O O O O O O O Hf O Hf Hf O O O O O O Hf Hf O Hf Hf O O O O O O Hf Hf O Hf Hf Hf O O Hf O Hf O O Hf O Hf O O Hf Hf O Hf O O O O O O Hf O O O O Hf O Hf O O O O O O O B O In O B O In In O B O B O O In", "tags": "01100001000110100010110101011010010101101011100000010111000111101101010122212111112121121221121211112112222111212221222222221211222111221122111111111111111111111111", "positions_angstrom": [[4.136, 7.156, 6.499], [9.704, 10.294, 12.93], [6.257, 1.311, 12.728], [8.192, 3.64, 8.818], [0.783, 10.255, 6.151], [3.46, 0.611, 9.183], [5.888, 6.121, 8.718], [3.943, 6.49, 11.727], [10.328, 5.417, 8.096], [1.398, 2.364, 6.645], [1.23, 7.497, 6.07], [6.894, 8.012, 14.508], [9.109, 9.623, 11.608], [1.045, 3.868, 6.221], [2.773, 2.728, 10.411], [9.166, 0.664, 9.016], [3.33, 0.616, 7.576], [4.938, 7.411, 9.115], [3.071, 7.26, 12.835], [4.761, 0.127, 7.037], [2.992, 10.016, 14.602], [7.131, 6.476, 14.087], [5.347, 4.935, 7.696], [5.226, 3.226, 11.028], [4.253, 4.158, 8.605], [8.067, 8.39, 15.609], [7.31, 9.97, 7.252], [0.821, 6.092, 10.266], [10.048, 8.394, 10.999], [4.71, 5.647, 6.38], [8.752, 3.56, 10.307], [0.608, 2.029, 8.026], [0.932, 1.259, 5.516], [1.104, 0.697, 10.189], [3.703, 7.352, 8.058], [3.401, 5.16, 10.968], [5.804, 9.42, 7.32], [5.373, 6.024, 12.322], [5.989, 5.363, 13.628], [8.168, 1.87, 6.871], [-0.003, 1.51, 9.404], [9.794, 10.191, 6.747], [8.491, 0.31, 13.979], [6.644, 9.141, 13.365], [0.443, 4.964, 12.77], [0.265, 6.257, 5.627], [1.03, 7.616, 7.7], [5.348, 8.243, 6.252], [2.071, 10.156, 7.169], [5.714, 8.797, 8.824], [7.937, 3.423, 7.244], [10.153, 2.785, 10.324], [8.584, 0.428, 7.494], [2.649, 1.098, 10.483], [3.93, 3.829, 10.207], [10.307, 5.758, 11.523], [6.418, 3.913, 7.067], [10.377, 4.962, 6.534], [2.784, 7.264, 5.642], [4.353, 7.563, 10.589], [1.08, 8.777, 11.087], [7.76, 2.695, 11.23], [9.696, 2.679, 14.197], [0.256, 6.779, 8.865], [6.396, 2.805, 12.049], [9.724, 7.179, 12.051], [2.973, 2.084, 6.946], [9.677, 7.868, 9.486], [0.846, 8.879, 5.3], [8.984, 5.001, 10.962], [8.918, 4.305, 6.289], [6.825, 0.237, 13.768], [3.169, 0.46, 23.494], [9.789, 7.458, 22.031], [5.655, 2.208, 21.731], [8.817, 5.824, 19.366], [5.653, 5.707, 21.738], [3.885, 3.919, 17.198], [6.194, 2.301, 18.188], [5.452, 6.298, 17.51], [4.555, 3.935, 19.884], [6.577, 3.896, 13.257], [0.404, 9.206, 21.738], [9.615, 4.385, 16.363], [0.401, 5.709, 21.744], [0.514, 4.402, 14.633], [9.076, 2.232, 17.833], [1.876, 2.209, 23.123], [4.496, 9.954, 15.869], [8.418, 3.957, 23.499], [8.378, 2.213, 21.535], [0.521, 7.82, 17.483], [-0.159, 0.519, 19.908], [3.131, 2.215, 21.539], [7.161, 6.999, 19.298], [9.789, 3.958, 22.028], [4.305, 2.452, 18.367], [0.812, 2.575, 16.362], [0.252, 3.521, 18.031], [1.842, 1.072, 20.077], [5.654, 9.207, 21.735], [2.064, 5.178, 15.402], [9.632, 3.844, 19.8], [3.13, 9.206, 21.542], [3.167, 3.957, 23.497], [8.376, 5.707, 21.542], [1.875, 5.707, 23.127], [3.852, 9.127, 19.12], [0.073, 10.355, 16.473], [-0.162, 9.214, 18.887], [1.875, 9.206, 23.126], [3.74, 5.609, 16.335], [8.418, 0.46, 23.489], [8.416, 7.458, 23.501], [7.124, 9.206, 23.123], [0.228, 9.356, 13.787], [9.792, 0.458, 22.022], [5.976, 3.956, 23.548], [3.126, 5.707, 21.541], [7.126, 2.209, 23.119], [3.166, 7.457, 23.496], [4.542, 0.458, 22.024], [5.979, 0.46, 23.549], [0.726, 3.956, 23.555], [5.523, 5.665, 19.394], [7.124, 5.706, 23.126], [8.334, 9.314, 18.232], [7.78, 2.449, 19.361], [0.729, 0.459, 23.549], [0.726, 7.46, 23.558], [5.976, 7.458, 23.551], [3.162, 0.418, 11.835], [7.37, 0.491, 19.661], [1.874, 2.528, 18.86], [4.538, 3.957, 22.023], [8.378, 9.204, 21.54], [7.212, 4.464, 19.393], [3.703, 1.076, 16.851], [0.404, 2.21, 21.735], [4.539, 7.456, 22.025], [0.356, 5.571, 18.337], [6.924, 7.738, 17.373], [9.859, 7.554, 19.897], [1.855, 9.743, 19.116], [6.18, 0.429, 15.229], [1.509, 2.525, 13.892], [4.95, 5.263, 14.829], [0.07, 1.111, 12.611], [3.961, 0.636, 19.767], [9.312, 5.72, 16.298], [3.716, 8.805, 17.256], [9.354, 1.482, 15.912], [8.489, 6.284, 17.262], [1.179, 6.612, 17.857], [4.494, 7.411, 19.924], [2.396, 9.184, 12.559], [1.989, 1.106, 15.553], [5.659, 8.152, 15.602], [0.269, 2.11, 13.486], [9.962, 6.352, 15.281], [7.234, 9.973, 18.826], [2.492, 6.472, 17.792], [6.02, 9.423, 18.36], [10.203, 8.433, 15.541]]}, "run_times": ["melt and quench of 2 cells with the learned potential PET-MAD, 64 runs (164 atoms): 2,041 to 6,182 s each on 4 vCPUs (AMD EPYC, Intel Xeon).", "r²SCAN relaxation, 128 runs (164 atoms): 115 to 1,090 s each on 16 vCPUs (AMD EPYC, Intel Xeon).", "HSE06 single point, 4 runs (164 atoms): 442 to 849 s each on 16 vCPUs (AMD EPYC, Intel Xeon)."]}